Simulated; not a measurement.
{"formula": "BaLaScO4", "space_group": "I4mm", "property": "elastic stiffness", "method": {"name": "r²SCAN, from the stresses under small strains with the atoms relaxed, at 0 K", "program": "dft", "known_error": "In our tests of r²SCAN on semiconductors and insulators without moments, the bulk modulus was typically 6% from the measured one (167 crystals), and the shear modulus 4%, mostly too high (57)."}, "notes": ["The remaining notes are on the crystal's structure and ground state.", "The gap in r²SCAN is typically 20 to 30% too narrow, by our tests."], "caution": "Some of these results are doubtful; see the notes after them.", "structure": {"cell": {"a": 4.08, "c": 12.904}, "sites": [["Ba", "2a", 0, 0, 0], ["La", "2a", 0, 0, 0.2857], ["Sc", "2a", 0, 0, 0.6454], ["O", "2a", 0, 0, 0.4697], ["O", "2a", 0, 0, 0.8097], ["O", "4b", 0, 0.5, 0.1585]], "relaxed_in": "r²SCAN", "starting_structure": "a calculated one from the Alexandria database"}, "values": {"bulk_modulus_GPa": null, "shear_modulus_GPa": null, "young_modulus_GPa": null, "poisson_ratio": null, "elastically_stable": null, "elastic_constants_GPa": null, "density_g_per_cm3": 5.96}, "ground_state": {"method": "r²SCAN", "program": "dft", "energy_above_hull_meV_per_atom": 47, "magnetic_order": "none"}, "notes_on_the_results": {"notes": ["A strain of about 1% moves atoms by up to 0.29 Å, too far for the stresses to be taken as linear in it, so there are no reliable elastic constants. The crystal is very soft along that motion, or unstable. Atoms of the site O2, counting that element's sites in the structure's order, move furthest, one of them roughly along a, under the strain ε₂ = +1%, ε₅ = −1.5% (x along a and y in the plane of a and b).", "A linear fit to the stresses all the same gives, in GPa, C₁₁ = 225, C₁₂ = 52.6, C₁₃ = 88.2, C₃₃ = 239, C₄₄ = 1.7, C₆₆ = 64.5 (atoms relaxed under strains of about 1%, x along a and y in the plane of a and b). Hill's mean of those gives a bulk modulus of 127 GPa and a shear modulus of 24.2 GPa. These numbers may be far off, and don't count as results."]}, "run_times": {"this_property": ["r²SCAN relaxation in a fixed cell for the elastic constants, 2 runs (7 atoms, 200 k-points, 8 steps): 16 to 20 s each on 16 vCPUs (AMD EPYC).", "r²SCAN relaxation in a fixed cell for the elastic constants, 2 runs (7 atoms, 200 k-points): 26 s (5 steps) and 31 s (6 steps) on 4 vCPUs (AMD EPYC).", "Together these used 13 vCPU-minutes."]}}